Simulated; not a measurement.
{"formula": "NbPdPt", "space_group": "Imm2", "property": "optical response and colour of a metal", "method": {"name": "r²SCAN", "program": "dft", "known_error": "In our tests on 21 metals, its reflectance near 633 nm missed the measured one by 4 percentage points in the median, but by 19 to 28 in copper, TiN and AuAl₂, and in an earlier test by 38 in VN."}, "notes": ["The spectrum is that of independent particles, without local fields or spin–orbit coupling. The free electrons' damping isn't calculated, but taken as 0.1 eV. The transitions between bands are smeared by 0.1 eV, and their lifetimes, which would smooth peaks and dips, are left out.", "A reflectance is a flat surface's at normal incidence, and the colour is that of its mirror reflection in daylight. They and ε are means over polarisations. The film is free-standing and has that mean ε, and the sunlight is AM1.5G. The sphere is far smaller than the wavelength, and a value for a range is a mean over photon energy. The dip is the lowest clear local minimum from 390 to 750 nm, and its place is only rough.", "The lowest plasmon is taken as the first energy at which ε₁ rises through zero with an ε₂ under 2, or under 5 if that zero is sharp. The strongest peak of energy loss can lie far higher. Over 8 eV ε₁ often grazes zero, so the plasmon can be many eV wide, and another zero could have counted. Its energy hasn't been tested against measurement."], "caution": "The crystal's structure or ground state is in some doubt; see the notes after the results.", "values": {"unscreened_plasma_energy_of_free_electrons_eV": 6.15, "least_unscreened_plasma_energy_over_polarisations_eV": 4.07, "polarisation_of_plasmon_and_onset": "along a", "lowest_plasmon_eV": 11.97, "interband_onset_eV": null, "reflectance_percent": {"450 nm": 54, "550 nm": 55, "633 nm": 55, "650 nm": 56}, "permittivity_at_633_nm": {"ε1": 5.4, "ε2": 23}, "dip_in_reflectance": {"wavelength_nm": 480, "reflectance_percent": 52}, "interband_ε2": {"0.5 eV": 33, "0.75 eV": 26, "1 eV": 24, "1.25 eV": 25, "1.5 eV": 22, "2 eV": 22, "3 eV": 23, "5 eV": 9.8}, "colour_CIELAB": {"L*": 78, "a*": 0, "b*": 1, "C*": 1}, "sunlight_absorbed_by_an_opaque_piece_percent": 40, "daylight_through_a_10_nm_film_percent": 19, "width_of_hyperbolic_range_eV": 0.0, "absorption_of_a_small_sphere_in_water_um2_per_um3": {"400 to 700 nm": 10, "700 to 1350 nm": 4.3}, "mean_interband_ε2_from_800_to_2500_nm": 25}, "structure": {"cell": {"a": 2.814, "b": 3.958, "c": 8.449}, "sites": [["Nb", "2a", 0, 0, 0], ["Pd", "2a", 0, 0, 0.3326], ["Pt", "2a", 0, 0, 0.6636]], "relaxed_in": "r²SCAN", "starting_structure": "a calculated one from the Open Quantum Materials Database"}, "ground_state": {"method": "r²SCAN", "program": "dft", "energy_above_hull_meV_per_atom": 24, "magnetic_order": "none"}, "notes_on_the_results": {"notes": ["The free electrons' plasma energy is 6.15 eV (7.7 along a, 6.1 along b and 4.1 along c). The plasmon is given for light polarised along a, where the crystal conducts best. With the transitions between bands, the lowest plasmon lies at 11.97 eV, where that polarisation's ε₁ rises through zero and ε₂, with the free electrons' part, is 1.8.", "For light polarised along a, the ε₂ of the transitions between bands is already over 1 at 0.3 eV, the lowest energy that is looked at, so no onset is given. A clear window, in which it stays under 1 just above the plasmon, is looked for only where the plasmon lies under 5 eV.", "At 633 nm, by axis, ε is −4.8 + 24i along a, 1.2 + 16i along b and 20 + 29i along c. Depending on the polarisation, it reflects 61% along a, 49% along b and 55% along c, a contrast of 12 points.", "The absorption of a small sphere of it in water has no strong, clear peak between 0.5 and 5 eV, but rises to 49 μm² per μm³ by 5 eV. The sphere's plasmon needs ε₁ near −3.5 and a small ε₂.", "From 0.80 eV to 3.55 eV, ε₁ is negative for one polarisation and positive for another. But to count as hyperbolic it has to be larger in size than ε₂ in both, and no such range is 0.05 eV wide. Within that stretch it comes nearest at 1.14 eV, where ε is −21 + 32i along a, −7.2 + 34i along b and 12 + 18i along c.", "The remaining notes are on the crystal's structure and ground state.", "The crystal lies 24 meV per atom above another structure of this formula, one from OQMD in space group Cmcm."]}, "run_times": {"this_property": ["r²SCAN single point with independent-particle optics (3 atoms, 1,125 k-points, 56 bands, k·p interpolation between the k-points): 77 s on 4 vCPUs (Intel Xeon)."]}}